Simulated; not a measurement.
{"formula": "Ba5In4", "space_group": "C2/m", "property": "optical response and colour of a metal", "method": {"name": "r²SCAN", "program": "dft", "known_error": "In our tests on 21 metals, its reflectance near 633 nm missed the measured one by 4 percentage points in the median, but by 19 to 28 in copper, TiN and AuAl₂, and in an earlier test by 38 in VN."}, "notes": ["The spectrum is that of independent particles, without local fields or spin–orbit coupling. The free electrons' damping isn't calculated, but taken as 0.1 eV. The transitions between bands are smeared by 0.1 eV, and their lifetimes, which would smooth peaks and dips, are left out.", "A reflectance is a flat surface's at normal incidence, and the colour is that of its mirror reflection in daylight. They and ε are means over polarisations. The film is free-standing and has that mean ε, and the sunlight is AM1.5G. The sphere is far smaller than the wavelength, and a value for a range is a mean over photon energy.", "The lowest plasmon is taken as the first energy at which ε₁ rises through zero with an ε₂ under 2, or under 5 if that zero is sharp. The strongest peak of energy loss can lie far higher. Over 8 eV ε₁ often grazes zero, so the plasmon can be many eV wide, and another zero could have counted. Its energy hasn't been tested against measurement."], "values": {"unscreened_plasma_energy_of_free_electrons_eV": 2.01, "least_unscreened_plasma_energy_over_polarisations_eV": 1.79, "polarisation_of_plasmon_and_onset": "in the direction in which the crystal conducts best", "lowest_plasmon_eV": 8.64, "interband_onset_eV": null, "reflectance_percent": {"450 nm": 47, "550 nm": 48, "633 nm": 50, "650 nm": 50}, "permittivity_at_633_nm": {"ε1": -0.63, "ε2": 15}, "interband_ε2": {"0.5 eV": 29, "0.75 eV": 24, "1 eV": 25, "1.25 eV": 21, "1.5 eV": 18, "2 eV": 15, "3 eV": 9.0, "5 eV": 3.5}, "plasmonic_quality_−ε1/ε2_at_633_nm": 0.04, "colour_CIELAB": {"L*": 75, "a*": 1, "b*": 2, "C*": 2}, "sunlight_absorbed_by_an_opaque_piece_percent": 49, "daylight_through_a_10_nm_film_percent": 34, "width_of_hyperbolic_range_eV": 0.0, "absorption_of_a_small_sphere_in_water_um2_per_um3": {"400 to 700 nm": 22, "700 to 1350 nm": 6.4}, "mean_interband_ε2_from_800_to_2500_nm": 23}, "structure": {"cell": {"a": 11.292, "b": 5.821, "c": 12.063, "beta": 109.46}, "sites": [["Ba", "2a", 0, 0, 0], ["Ba", "4i", 0.1046, 0, 0.398], ["Ba", "4i", 0.2666, 0, 0.8165], ["In", "4i", 0.4001, 0, 0.142], ["In", "4i", 0.4074, 0, 0.3823]], "relaxed_in": "r²SCAN", "starting_structure": "a calculated one from the Alexandria database"}, "ground_state": {"method": "r²SCAN", "program": "dft", "energy_above_hull_meV_per_atom": 32, "magnetic_order": "none"}, "notes_on_the_results": {"notes": ["The free electrons' plasma energy is 2.01 eV (2.4 at 6° from c, 1.8 nearly perpendicular to the bc plane and 1.8 along b). The plasmon is given for light polarised in the direction in which the crystal conducts best. That polarisation's ε₁ first rises through zero at 0.66 eV, but with an ε₂ of 35 that is too damped to count as a plasmon. The lowest zero that is sharp, or has little loss, is the plasmon at 8.64 eV.", "For light polarised in the direction in which the crystal conducts best, the ε₂ of the transitions between bands is already over 1 at 0.3 eV, the lowest energy that is looked at, so no onset is given. A clear window, in which it stays under 1 just above the plasmon, is looked for only where the plasmon lies under 5 eV.", "At 633 nm, by axis, ε is −2.2 + 12i at 3° from c, −0.26 + 21i nearly perpendicular to the bc plane and 0.60 + 13i along b. Depending on the polarisation, the reflectance runs from 45 to 55%, a contrast of 9 points by the unrounded values.", "The absorption of a small sphere of it in water has no strong, clear peak between 0.5 and 5 eV, but rises to 142 μm² per μm³ by 5 eV. The sphere's plasmon needs ε₁ near −3.5 and a small ε₂.", "From 0.90 eV to 3.31 eV, ε₁ is negative for one polarisation and positive for another, and that is the widest of several such stretches. But to count as hyperbolic it has to be larger in size than ε₂ in both, and no such range is 0.05 eV wide. Within that stretch it comes nearest at 1.32 eV, where ε is −8.0 + 22i at 7° from c and 11 + 19i nearly perpendicular to the bc plane."]}, "run_times": {"this_property": ["r²SCAN single point with independent-particle optics (9 atoms, 192 k-points, 175 bands, k·p interpolation between the k-points): 52 s on 16 vCPUs (AMD EPYC)."]}}